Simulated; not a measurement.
{"formula": "CeTeCl", "space_group": "Pnma", "property": "a calculation that gave no result", "of": {"calculation": "the dielectric response"}, "method": {"name": "the dielectric response, for the crystal as relaxed in r²SCAN+rVV10", "program": "dft"}, "notes": ["Perturbation theory here doesn't take r²SCAN+rVV10 with spin. So this calculation moves atoms for the vibrations and the Born charges, and takes the electronic permittivity from HSE06, or failing that from PBEsol. It also repeats the whole in PBEsol, for comparison.", "The remaining notes are on the crystal's structure and ground state.", "r²SCAN leaves the 4f electron of trivalent Ce at the Fermi level, which can make an insulator a metal. A partly filled 4f shell has several states in r²SCAN, and a calculation can end in one that is up to 0.1 eV per atom above the lowest.", "With spin–orbit coupling a gap in r²SCAN+rVV10 is usually too narrow, so it needn't be nearer the real one than the gap without.", "r²SCAN+rVV10 can choose the wrong magnetic order, or give one to a crystal that really has none."], "caution": "The crystal's structure or ground state is in some doubt; see the notes after the results.", "structure": {"cell": {"a": 7.911, "b": 4.468, "c": 9.347}, "sites": [["Ce", "4c", 0.238, 0.25, 0.1316], ["Te", "4c", 0.4626, 0.25, 0.8318], ["Cl", "4c", 0.3645, 0.25, 0.4408]], "relaxed_in": "r²SCAN+rVV10", "starting_structure": "a calculated one from the Materials Project"}, "ground_state": {"method": "r²SCAN+rVV10", "program": "dft", "energy_above_hull_meV_per_atom": 0, "magnetic_order": "antiferromagnetic", "kind_of_order_is_decided_in_this_method": false}, "notes_on_the_results": {"notes": ["The electrons, or their response, did not reach self-consistency.", "The remaining notes are on the crystal's structure and ground state.", "The magnetic order is undecided, since the states that were compared may fill their orbitals differently.", "The ground state's band edges weren't searched for again with spin–orbit coupling, so its gap with that may be too wide.", "Beside the open 4f shell of trivalent Ce, the gap in r²SCAN+rVV10 usually opens at the 4f levels, and one of this size was typically a third of HSE06's in our tests."]}, "run_times": {"this_calculation": ["r²SCAN+rVV10 finite-difference Γ-point phonons with their ground state, with its SCF unconverged, 2 runs (24 atoms, 36 k-points, spin-polarised): 9.9 to 21 min each on 16 vCPUs."]}}